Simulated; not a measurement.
{"formula": "Li2ZrGeSe4", "space_group": "P2/m", "property": "Bader charges", "method": {"name": "r²SCAN, with Bader's analysis of the density", "program": "our DFT code", "known_error": "In our tests on over 100 crystals, our DFT code's and VASP's mean charges of an element differed by 0.01 e in the median, and by about 0.3 e at most, in perchlorates, where our DFT code's match a calculation with all the electrons."}, "notes": ["Sites are numbered by element in the order of the structure's list, and are given only where an element's atoms differ by 0.05 e or more.", "A Bader charge is not an oxidation state: in a salt it's usually smaller, and in an alloy it also counts how the atoms share the space.", "Our own script averages the atoms' charges, and gives any maximum of the density on a bond between two like atoms of a non-metal or metalloid to those atoms."], "caution": "The crystal's structure or ground state is in some doubt; see the notes after the results.", "structure": {"cell": {"a": 6.702, "b": 3.897, "c": 6.858, "beta": 108.95}, "sites": [["Li", "1a", 0, 0, 0], ["Li", "1f", 0, 0.5, 0.5], ["Zr", "1e", 0.5, 0.5, 0], ["Ge", "1g", 0.5, 0, 0.5], ["Se", "2m", 0.2594, 0, 0.7577], ["Se", "2n", 0.2575, 0.5, 0.2426]], "relaxed_in": "r²SCAN", "starting_structure": "a calculated one from the Alexandria database"}, "values": {"mean_charges_e": {"Li": 0.91, "Zr": 2.03, "Ge": 0.8, "Se": -1.16}, "charges_of_unlike_sites_e": {"Se1": -1.2, "Se2": -1.12}, "mean_basin_volumes_Å3": {"Li": 4.0, "Zr": 13.7, "Ge": 16.8, "Se": 32.7}}, "ground_state": {"method": "r²SCAN", "program": "our DFT code", "energy_above_hull_meV_per_atom": 40, "magnetic_order": "none"}, "notes_on_the_results": {"notes": ["The remaining notes are on the crystal's structure and ground state.", "In r²SCAN, a gap as narrow as this crystal's is often half the real one, or less."]}, "run_times": {"this_property": ["Our DFT code, r²SCAN single point with Bader charges (8 atoms, 240 k-points): 17 s on 4 vCPUs (Intel Xeon)."]}}